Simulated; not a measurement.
{"formula": "Ag3PS4", "space_group": "Pmn2_1", "property": "large polarons", "method": {"name": "r²SCAN, by Fröhlich's model and Feynman's solution of it, from the band masses, the Born charges and the vibrations at Γ", "program": "dft", "known_error": "In our tests on six simple semiconductors and halides, the electrons' coupling lay within 20% of the value that follows from measurements in five (listed by Devreese, arXiv:cond-mat/0004497) and was half of it in CuCl (whose measured phonon we took from memory), and holes, edges of d or f bands and compounds of Pb, Bi or Po weren't tested."}, "notes": ["Masses are in electron masses, at the polar phonons' energy from each band edge, and α is the Fröhlich coupling. The model leaves out short-range forces, which can trap a carrier whatever its α.", "The remaining notes are on the crystal's structure and ground state.", "r²SCAN puts Cu's and Ag's filled d levels too high, so such a compound's gap is typically 0.6 to 1.1 eV too narrow, and can close."], "structure": {"cell": {"a": 7.638, "b": 6.907, "c": 6.51}, "sites": [["Ag", "2a", 0, 0.1479, 0], ["Ag", "4b", 0.2234, 0.2996, 0.4452], ["P", "2a", 0, 0.8054, 0.4688], ["S", "2a", 0, 0.0763, 0.6011], ["S", "2a", 0, 0.8084, 0.1543], ["S", "4b", 0.2202, 0.6568, 0.567]], "relaxed_in": "r²SCAN", "starting_structure": "a measured one from the Crystallography Open Database"}, "values": {"electron_frohlich_coupling": 0.586, "electron_polaron_binding_meV": 15, "electron_polaron_mass_m_e": 0.27, "hole_frohlich_coupling": 1.21, "hole_polaron_binding_meV": 31, "hole_polaron_mass_m_e": 1.2, "mean_longitudinal_polar_phonon_meV": 25}, "ground_state": {"method": "r²SCAN", "program": "dft", "energy_above_hull_meV_per_atom": 0, "magnetic_order": "none"}, "notes_on_the_results": {"notes": ["ε∞ is 6.45 and ε₀ is 9.30, and 1/ε∞ − 1/ε₀, as a mean over directions, is 0.0476. The longitudinal polar modes that screen most lie between 10 and 66 meV. One mean stands for them only roughly.", "Electrons, at Γ: the conductivity mass is 0.24, and α uses ⟨√m⟩² = 0.24. Summed over the polar modes, α is 0.59, and with a mean phonon of 25 meV the length √(ħ/2mω) is 24.8 Å. The polaron is bound by 14.9 meV, and its mass is 0.27.", "Holes, at Γ: the conductivity mass is 0.91, and α uses ⟨√m⟩² = 1.0. Summed over the polar modes, α is 1.21, and with a mean phonon of 25 meV the length √(ħ/2mω) is 12.2 Å. The polaron is bound by 30.8 meV, and its mass is 1.2. With the band's anisotropy, the coupling is taken to add to the polaron's mass as α = 1.37 would in a round band. By direction and band, the masses run from about 0.53 to 2.6 or more, so one mass stands for them only roughly."]}, "run_times": {"this_property": ["r²SCAN DFPT Γ-point phonons, permittivity and Born charges with their ground state (16 atoms, 48 k-points, 8×8×8 k-mesh for the field's response in a reduced basis): 16 min on 16 vCPUs (Intel Xeon).", "r²SCAN single point with band energies (16 atoms, 36 k-points, bands at 56 k-points): 24 s on 16 vCPUs (Intel Xeon).", "Together these used 4.5 vCPU-hours."]}}